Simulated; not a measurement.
{"formula": "Na3Pu2TiS6", "space_group": "C2/m", "property": "magnetic ground state among collinear orders", "method": {"name": "r²SCAN", "program": "dft", "known_error": "On compounds of Ce, Yb and the actinides in our tests, it told rightly whether a magnet has a net moment or is an antiferromagnet in 29 of 41, and gave moments to 30 of 43 that have no magnetic order."}, "notes": ["The moments are spins alone, and a site's is that within a sphere whose radius is about 0.4 of its atom's shortest bond.", "A label such as S1 counts that element's sites, in the structure's order.", "The values with spin–orbit coupling rest on a further run, with no atom moved and the spins started along c. All the others leave it out. A small change in an actinide's spin doesn't show that the coupling matters little.", "A partly filled 5f shell has several states in r²SCAN, and a calculation can end in one that is up to 0.1 eV per atom above the lowest, with another gap and another ranking of the magnetic orders.", "The moments on plutonium are the spins alone, without the orbital moment, which opposes the spin and is usually as large or larger. The real moments on plutonium, and their order, may be quite different, or they may vanish. With five 5f electrons plutonium's real moment is about 1 μB at most, and with six it is zero, so a larger spin here doesn't mean a larger real moment.", "r²SCAN puts the filled 5f levels of plutonium too high and the empty ones too low, so the real gap may be much wider than r²SCAN's."], "caution": "Some of these results are doubtful; see the notes after them.", "values": {"magnetic_order": "ferromagnetic", "kind_of_order_is_decided_in_this_method": false, "net_moment_μB_per_formula_unit": 11.0, "magnetisation_T": 0.48, "site_moments_μB": {"Pu": 4.71, "Ti": 0.86, "S1": -0.05, "S2": -0.05}, "with_spin_orbit": {"sizes_of_spin_moments_μB": {"Pu": 4.51, "Ti": 0.89}, "net_spin_moment_μB_per_formula_unit": 10.69}, "without_it_on_the_same_k_points": {"sizes_of_spin_moments_μB": {"Pu": 4.71, "Ti": 0.86}, "net_spin_moment_μB_per_formula_unit": 11.0}, "list_of_orders": [{"order": "parallel spins", "energy_meV_per_magnetic_atom": 0}, {"order": "spins opposed in none of the Pu–Ti pairs at 3.92 Å, none of the Pu–Pu pairs at 3.95 Å, all of the Pu–Ti pairs at 6.96 Å and all of the Pu–Pu pairs at 6.97 Å", "energy_meV_per_magnetic_atom": 0.0}, {"order": "spins opposed in none of the Pu–Ti pairs at 3.92 Å, all of the Pu–Pu pairs at 3.95 Å, all of the Pu–Ti pairs at 6.96 Å and half of the Pu–Pu pairs at 6.97 Å", "energy_meV_per_magnetic_atom": 8.0}, {"order": "spins opposed in all of the Pu–Ti pairs at 3.92 Å, none of the Pu–Pu pairs at 3.95 Å, none of the Pu–Ti pairs at 6.96 Å and all of the Pu–Pu pairs at 6.97 Å", "energy_meV_per_magnetic_atom": 17.3}, {"order": "Pu opposed to Ti (spins opposed in all of the Pu–Ti pairs at 3.92 Å, none of the Pu–Pu pairs at 3.95 Å, all of the Pu–Ti pairs at 6.96 Å and none of the Pu–Pu pairs at 6.97 Å)", "energy_meV_per_magnetic_atom": 17.8}]}, "structure": {"cell": {"a": 6.773, "b": 11.892, "c": 6.983, "beta": 109.25}, "sites": [["Na", "2a", 0, 0, 0], ["Na", "4g", 0, 0.333, 0], ["Pu", "4h", 0, 0.1659, 0.5], ["Ti", "2d", 0, 0.5, 0.5], ["S", "4i", 0.2614, 0, 0.7246], ["S", "8j", 0.2282, 0.3465, 0.7232]], "relaxed_in": "r²SCAN", "starting_structure": "a calculated one from the Alexandria database"}, "ground_state": {"method": "r²SCAN", "program": "dft", "energy_above_hull_meV_per_atom": 32}, "notes_on_the_results": {"notes": ["By their coarse meshes of k-points, the list's energies can be several meV off.", "The magnetic order is undecided, since the lowest states are too close to rank with confidence. One of them has opposed spins and no net moment, and the values are for another.", "This is the lowest state found from 15 collinear starts. The list's distances and energies, per Pu or Ti atom, are from rougher runs with fewer k-points, on the structure relaxed from parallel spins. With the two compared states relaxed and with the full k-points, the best other state lies 0.2 meV per Pu or Ti atom higher. The gap depends on the order: in r²SCAN and on the same k-points, another state, with opposed spins and no net moment, has a gap that is 0.13 eV wider. The list leaves out further states, from +8.2 up."]}}